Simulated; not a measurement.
{"formula": "ZnTa2O6", "space_group": "Imm2", "property": "spontaneous polarisation and its reversal", "method": {"name": "r²SCAN, by the Berry phase along a path from a relaxed non-polar structure, at 0 K", "program": "The DFT code, with our own scripts for that structure, the path, the branch and the barrier", "known_error": "No measurement tests this route's polarisation, but those of 22 ferroelectric phases were typically 28% from the measured ones in our tests."}, "notes": ["The polarisation by this route is the change from the reference, a non-polar structure halfway to the reversed crystal, on the one branch that the Berry phase follows over 7 points of a path from there to the crystal, which are interpolated and not relaxed. It is the charge that this route carries, and one that moves other atoms, or turns whole molecules, can give another size or the opposite sign.", "The reference was relaxed with its symmetry held, and is given with its own axes, origin and order of sites.", "Of two far references that were found, DFT was given only the one that a learned potential, PET-OMat, chose after relaxing each itself. No value here is the potential's.", "References were sought only in the crystal's primitive cell. An antipolar order that needs a larger cell wasn't tried, and could lie far lower, even below the crystal.", "The values leave out spin–orbit coupling.", "The remaining notes are on the crystal's structure and ground state.", "In a wide-gap oxide of Ti, V, Nb, Ta, Mo or W, the gap in r²SCAN is typically 0 to 15% below the measured edge of absorption, by our tests."], "caution": "Some of these results are doubtful; see the notes after them.", "values": {"spontaneous_polarisation_μC_per_cm2": null, "switching_barrier_upper_bound_meV_per_atom": 399, "polar_well_depth_upper_bound_meV_per_atom": 45.5, "ideal_switching_field_upper_bound_MV_per_cm": null, "polarisation_by_this_route_μC_per_cm2": 22.5, "its_components_along_the_axes_μC_per_cm2": {"c": 22.5}, "quanta_between_branches_μC_per_cm2": {"c": 76.1}, "shifts_along_the_polarisation_Å": {"Zn": 0.26, "Ta": 0.1, "O1": -0.37, "O2": 0.2, "O3": 0.04}, "reference_band_gap_eV": 3.44, "reference_energy_above_the_crystal_meV_per_atom": 45.5, "reference_structure": {"space_group": "P-1", "cell": {"a": 5.193, "b": 5.227, "c": 5.627, "alpha": 105, "beta": 112.32, "gamma": 107.96}, "sites": [["Zn", "1a", 0, 0, 0], ["Ta", "2i", 0.3686, 0.2049, 0.6356], ["O", "1e", 0.5, 0.5, 0], ["O", "1h", 0.5, 0.5, 0.5], ["O", "2i", 0.0737, 0.901, 0.6772], ["O", "2i", 0.2917, 0.8882, 0.251]]}}, "structure": {"cell": {"a": 5.625, "b": 7.483, "c": 5.152}, "sites": [["Zn", "2a", 0, 0, 0], ["Ta", "4d", 0, 0.2562, 0.468], ["O", "2a", 0, 0, 0.6196], ["O", "2b", 0, 0.5, 0.352], ["O", "8e", 0.2277, 0.1842, 0.1815]], "relaxed_in": "r²SCAN", "starting_structure": "a calculated one from the Alexandria database"}, "ground_state": {"method": "r²SCAN", "program": "dft", "energy_above_hull_meV_per_atom": 47, "magnetic_order": "none"}, "notes_on_the_results": {"notes": ["The polarisation is given as this route's and not as the crystal's, since a path with a barrier of over 300 meV per atom doesn't show that a field could reverse the crystal.", "The shifts of the crystal's sites run from the reference to the crystal, and are measured from the mean of the O atoms. The largest shift in any direction is 1.30 Å, of Ta.", "The path has a hump, 43% of the way from the crystal to the reference. It may be far smaller or absent on a better path, and another route could be easier. Without the hump, the barrier would be the reference's own height.", "No switching field is given, since the polarisation, as interpolated over 4 even steps, grows only slowly along part of the path, or falls there.", "The path has a gap at every point that was calculated.", "Another reference, in space group Fm-3m, lies 317 meV per atom above the crystal. It gives no polarisation, since it has no gap, or one under 0.15 eV, in r²SCAN (whose gaps are usually too narrow).", "The search went on to far references, which take a large shear, or a shift of over 1.2 Å for some atom or 0.56 Å as a root mean square. Their paths' values are printed only for comparison, since a real crystal may well not switch by so long a route.", "A far one, in space group I4/mmm, lies 153 meV per atom above the crystal. Its unrelaxed path's barrier is 167 meV per atom, and it carries 15.5 μC/cm².", "The remaining notes are on the crystal's structure and ground state.", "The crystal lies 47 meV per atom above another structure of this formula, a measured one (COD 2002311) in space group Pbcn."]}, "run_times": {"this_property": ["r²SCAN relaxation, 4 runs (9 atoms): from 11 s (4×4×4 k-mesh, 6 steps) to 27 s (75 k-points, 11 steps) on 4 vCPUs, summing to 66 s.", "r²SCAN relaxation, 4 runs (9 atoms): from 6 s (80 k-points, 2 steps) to 11 s (108 k-points, 11 steps) on 16 vCPUs (AMD EPYC), summing to 30 s.", "r²SCAN single point (9 atoms, 294 k-points): 22 s on 4 vCPUs (AMD EPYC).", "r²SCAN single point with band energies (9 atoms, 80 k-points, bands at 260 k-points): 8 s on 16 vCPUs (AMD EPYC).", "r²SCAN single point with band energies, 4 runs (9 atoms): from 7 s (4×4×4 k-mesh, bands at 12 k-points) to 11 s (4×4×4 k-mesh, bands at 148 k-points) on 4 vCPUs, summing to 37 s.", "r²SCAN single point with Berry-phase polarisation, 17 runs (9 atoms): from 10 s (5×5×5 k-mesh) to 33 s (7×7×7 k-mesh) on 4 vCPUs, summing to 6.1 min.", "The learned potential PET-OMat, screening of polarisation-switching paths (9 atoms, 2 paths): 17 s on 4 vCPUs (AMD EPYC).", "Together these used 44 vCPU-minutes."]}}